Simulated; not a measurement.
{"step": "MoF5* + SiI3* → MoF4* + SiFI3*", "face": "tetragonal MoSi₂(110)", "about": "Part of a network of reactions for the thermal atomic layer deposition of MoSi2 on itself. The slab was cut from the crystal at rev-vdW-DF2's lattice (a = 3.215, c = 7.867 Å), and is 6.8 Å thick, with its lowest 50% of atoms held and Mo and Si outermost. In rev-vdW-DF2 its surface energy is 8% above that of the lowest face that was tried, (112), at chemical potentials midway between those of the film's equilibria with its two neighbouring solids. In rev-vdW-DF2's tests of this slab with Cl, CO and an adatom, a finer k-mesh than the energies' moved an energy of adsorption by up to 0.005 eV (0.2%), a wider cell (where the site was the same) by 0.007 eV (0.3%), and more held layers by 0.04 eV (2.1%), where the percentages are of those energies' mean size. The film is taken to be this form of the crystal, though it may grow in another, or be amorphous.", "method": "Plane-wave PAW DFT in our DFT code. rev-vdW-DF2 made the structures and vibrations, from starts that learned potentials proposed, and r²SCAN+rVV10, optB88-vdW and RPBE are single points on those structures. optB88-vdW is close kin to rev-vdW-DF2, so their agreement shows little, and RPBE has no dispersion, so it binds large fragments too weakly. A star marks what is adsorbed. Each fragment is alone in its cell on a clean face, where a film that grows is crowded and rough. Energies are electronic, with no zero-point energy unless they say so. The slab is Mo36Si72, with its lowest 54 atoms held, in a cell of 1.61 nm² by 25 Å, with a dipole correction. Its k-mesh is 2×2 shifted for structures and 3×3 shifted for energies, which are extrapolated from a Gaussian smearing of 0.2 eV. Each energy had a search for lower electronic states. rev-vdW-DF2's also tested for a magnet, and the other methods have spin only where it found one. Wavenumbers are with the slab held still, so by the reduced mass the stretch of a bond to one of its atoms is too low, by up to about half where that atom is much the lighter. Reactants and products are each at their lowest found, and apart, from runs that aren't among those timed here. For a metal complex that any cycle doses, a whole silane, H2, O2, O3 and N2O, that is only among the forms in which it lands from the gas. Atoms count as bonded within 1.22 times the sum of their covalent radii plus 0.1 Å, and hollows of different stacking aren't told apart.", "search": "The learned potential PET-MAD began 18 scans and 40 guesses with the bonds half made, and refined the lowest, which it also tried at 24 other places. Another learned potential climbed from 32 copies of the lowest tops. DFT tried 2 of the lowest paths, and a lower one may exist. Moves between sites and conformers are taken to be faster than the step. One calculator jumped between all these structures, which is the likely cause of any warning on its trajectory's energy.", "known_errors": ["Against 15 barriers of small molecules on Ru, Rh, Ir and NiAl, derived from measurements (three are those of functionals that match molecular beams, one of them RPBE), the mean absolute error was 0.41 eV (46% of the mean size) in rev-vdW-DF2, 0.50 (55%) in r²SCAN+rVV10, 0.35 (39%) in optB88-vdW and 0.16 (18%) in RPBE. On average rev-vdW-DF2 put the 7 from the gas 0.56 eV (77%) too low, the 5 splittings on the surface 0.29 eV (31%) too low and the 3 recombinations 0.28 eV (22%) too high. In rev-vdW-DF2, 29 differences between them of over 0.2 eV (0.87 on average) were 58% off, and 86% had the right sign. So rev-vdW-DF2 missed our pass mark (0.2 eV and 25%, with differences under 50% off and 85% right in sign). RPBE met it. Trends between faces are barely tested. No measured case had a halogen, a precursor or a large ligand, or was on Mo or a silicide.", "In all 26 whole reactions that were checked against tabulated enthalpies (of metal halides, carbonyls and RuO₄), all four methods put the way from the gaseous precursor to the film too far uphill, by a mean 1.6 to 1.9 eV a molecule (47% to 57% of the mean size). Their spread doesn't show this error, and how it's shared among the steps is unknown.", "A random 162 steps were searched again on PET-MAD alone, about three times as hard and from another seed. In rev-vdW-DF2 its top was over 0.1 eV lower (about 14% of a typical barrier) in 24, and that much higher in 11. Only 10 of the lower ones were converged saddles that lead to the products, and those were at most 0.5 eV lower.", "As a test of the program alone, VASP made r²SCAN+rVV10 single points on the same structures for 1099 steps of smaller fragments without spin. Its barriers differed from our DFT code's by a mean 0.004 eV (0.6% of their mean size), and by at most 0.03."], "outcome": "On the lowest proposed path DFT couldn't converge this step's saddle, so the barrier is only an estimate, which may be too high or too low. The top is no stationary point: DFT relaxed it with its reacting coordinates held where PET-MAD's path was highest, and with springs on any other bond within the adsorbate that was about to part. ", "reaction_energy_eV": {"rev-vdW-DF2": -0.89, "r²SCAN+rVV10": -0.94, "optB88-vdW": -0.94, "RPBE": -0.75, "range": "0.19 eV, 22% of their mean size (0.05 eV without RPBE)", "signs": "agree"}, "in_rev-vdW-DF2": {"apart": {"MoF5*": "Mo to 2 Mo and 2 Si; F to 1 Mo (×2)", "SiI3*": "I to 1 Mo (×2); Si to 1 Mo and 1 Si", "MoF4*": "Mo to 2 Mo and 2 Si; F to 1 Mo (×2)", "SiFI3*": "Si to 1 Si; I to 1 Mo (×3)"}, "at_the_top": {"bonds_to_the_slab_Å": {"Mo1–Si(s)": [2.51, 2.52], "Mo1–Mo(s)": [2.99, 2.99], "F4–Mo(s)": [2.15], "F5–Mo(s)": [2.15], "I7–Mo(s)": [2.84], "Si8–Mo(s)": [2.54], "I9–Mo(s)": [2.88]}, "own_bonds_Å": {"Mo1–F2": 2.36, "Mo1–F3": 1.9, "Mo1–F4": 2.04, "Mo1–F5": 2.04, "Mo1–F6": 1.97, "F2–Si8": 2.17, "I7–Si8": 2.9, "Si8–I9": 2.87, "Si8–I10": 2.47}, "bader_charge_e": -1.65, "bader_charges_e": {"Mo1": 1.82, "F2": -0.77, "F3": -0.59, "F4": -0.67, "F5": -0.67, "F6": -0.65, "I7": -0.33, "Si8": 0.87, "I9": -0.3, "I10": -0.36}, "work_function_eV": {"clean": 4.45, "with_it": 5.44}, "d_band_centre_of_the_bonded_atoms_when_clean_eV": -0.11, "moment_of_the_cell_μB": 0.71, "largest_move_of_a_slab_atom_Å": 0.18}}, "notes": ["Whatever has over nine atoms other than H is in a wider cell than the rest. Each energy is taken against its own cell's clean slab.", "Past the top further bonds part, to give MoF4* + SiFI2* + I*, so the path doesn't end at the equation's products, and any backward rate follows only from detailed balance."], "run_times": ["a search for a fragment's poses with the learned potential PET-MAD (114 atoms): 1,493 s on 16 vCPUs (AMD EPYC).", "a search for a step's saddles with the learned potential PET-MAD (118 atoms): 2,246 s on 16 vCPUs (Intel Xeon).", "rev-vdW-DF2 search for a saddle and its ends in our DFT code, with the learned potential PET-MAD choosing the steps, 2 runs (118 atoms): 1,596 to 10,863 s each on 16 vCPUs (AMD EPYC).", "rev-vdW-DF2 relaxation of a slab in our DFT code (108 atoms): 53 s on 16 vCPUs (Intel Xeon).", "rev-vdW-DF2 single point on a slab in our DFT code, with a search for lower electronic states, 2 runs (108 atoms): 39 to 999 s each on 16 vCPUs (AMD EPYC, Intel Xeon).", "r²SCAN+rVV10 single point on a slab in our DFT code, with a search for lower electronic states (108 atoms): 594 s on 16 vCPUs (Intel Xeon).", "optB88-vdW single point on a slab in our DFT code, with a search for lower electronic states (108 atoms): 76 s on 16 vCPUs (AMD EPYC).", "RPBE single point on a slab in our DFT code, with a search for lower electronic states (108 atoms): 95 s on 16 vCPUs (Intel Xeon).", "searches for saddles and their ends with a learned potential, and not DFT (118 atoms): 22 s on one shared H100.", "rev-vdW-DF2 single point on a slab in our DFT code, with a search for lower electronic states (118 atoms): 250 s on 32 vCPUs (AMD EPYC).", "r²SCAN+rVV10 single point on a slab in our DFT code, with a search for lower electronic states (118 atoms): 302 s on 32 vCPUs (AMD EPYC).", "optB88-vdW single point on a slab in our DFT code, with a search for lower electronic states (118 atoms): 190 s on 32 vCPUs (AMD EPYC).", "RPBE single point on a slab in our DFT code, with a search for lower electronic states (118 atoms): 136 s on 32 vCPUs (AMD EPYC).", "rev-vdW-DF2 force constants of an adsorbate by finite differences in our DFT code, 2 runs (118 atoms): 1,630 to 1,691 s each on 16 vCPUs (AMD EPYC, Intel Xeon)."]}